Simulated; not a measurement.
{"formula": "Tl6BrCl5", "space_group": "C2/m", "property": "effective masses", "method": {"name": "r²SCAN+rVV10 without spin–orbit coupling or phonons, as the bare bands' conductivity masses, averaged over each edge's carriers at 300 K", "program": "The DFT code and BoltzTraP2 26.3.1", "known_error": "Without spin–orbit coupling, masses in compounds of Tl, Pb, Bi, Po or At can be far off, and in our tests on two lead chalcogenides were about four times the measured ones or more."}, "notes": ["A carrier's mass is the harmonic mean over directions.", "The distance to the next band is the least at one k-point, among the states within 0.1 eV of the edge.", "Spin–orbit coupling on its heavy atoms can change the masses markedly.", "Coordinates of k are in the reciprocal axes of the conventional cell.", "The remaining notes are on the crystal's structure and ground state.", "Without spin–orbit coupling, the gap in r²SCAN+rVV10 of a halide of Tl or Pb is typically about 10% too narrow.", "With spin–orbit coupling a gap in r²SCAN+rVV10 is usually too narrow, so it needn't be nearer the real one than the gap without."], "values": {"electron_mass_mₑ": 0.35, "electron_masses_by_direction_mₑ": {"at 5° from [101]": 0.33, "across that direction": 0.36}, "electron_density_of_states_mass_mₑ": 0.63, "effective_density_of_conduction_states_at_300_K_per_cm3": 1.3e+19, "conduction_bottom_at": "Γ", "distance_to_the_next_conduction_band_eV": 0.97, "hole_mass_mₑ": 0.47, "hole_masses_by_direction_mₑ": {"at 3° from [10−1]": 0.45, "along b": 0.47, "at 3° from [101]": 0.49}, "hole_density_of_states_mass_mₑ": 1.1, "effective_density_of_valence_states_at_300_K_per_cm3": 3e+19, "valence_top_at": "zone-boundary point k = (0, 1, 0)", "distance_to_the_next_valence_band_eV": 0.55}, "structure": {"cell": {"a": 7.804, "b": 13.665, "c": 7.838, "beta": 109.86}, "sites": [["Tl", "4i", 0.2609, 0, 0.7507], ["Tl", "8j", 0.2425, 0.3292, 0.7432], ["Br", "2a", 0, 0, 0], ["Cl", "2d", 0, 0.5, 0.5], ["Cl", "4g", 0, 0.3278, 0], ["Cl", "4h", 0, 0.1583, 0.5]], "relaxed_in": "r²SCAN+rVV10", "starting_structure": "a calculated one from the Alexandria database"}, "ground_state": {"method": "r²SCAN+rVV10", "program": "dft", "energy_above_hull_meV_per_atom": 39, "magnetic_order": "none"}, "notes_on_the_results": {"notes": ["The valence band comes within 0.02 eV of its top at Γ too."]}, "run_times": {"this_property": ["r²SCAN+rVV10 single point with band energies, 6 runs (12 atoms, 3×3×3 k-mesh): from 12 s (bands at 46 k-points) to 60 s (bands at 320 k-points) on 16 vCPUs, summing to 2.3 min.", "BoltzTraP2, band interpolation and Boltzmann transport (12 atoms, 3 bands, 754 irreducible k-points): 22 s on 4 vCPUs (AMD EPYC).", "Together these used 39 vCPU-minutes."]}}